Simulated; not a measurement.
{"formula": "La6Sn3O2", "space_group": "I4/mmm", "property": "phonon-limited electrical resistivity", "method": {"name": "Harmonic phonons and their coupling to the electrons by linear response in r²SCAN, without spin–orbit coupling, and then the Boltzmann equation, whose result our own script scales to the converged plasma energy", "program": "dft", "known_error": "In our tests it gave 0.35 to 1.6 times the measured resistivities of 37 compounds, and typically 0.85 times."}, "notes": ["The mesh of phonons stands for a supercell 15 Å wide. The electrons' smearing of 0.4 eV, with which the phonons were calculated, can hide a weak charge-density wave. For the sums over the Fermi surface, the phonons and their coupling were interpolated onto a much denser mesh.", "The resistivity that is given without an axis is the inverse of the conductivity's mean over directions, the mean free path is a mean too, and the plasma energy a root mean square.", "In our tests on 20 superconductors, λ in r²SCAN was typically 1.5 times the value inferred from experiment."], "caution": "Some of these results are doubtful; see the notes after them.", "structure": {"cell": {"a": 4.927, "c": 26.526}, "sites": [["La", "4e", 0, 0, 0.3046], ["La", "8g", 0, 0.5, 0.0818], ["Sn", "2a", 0, 0, 0], ["Sn", "4e", 0, 0, 0.1764], ["O", "4e", 0, 0, 0.3963]], "relaxed_in": "r²SCAN", "starting_structure": "a calculated one from the Alexandria database"}, "values": {"resistivity_300K_microohm_cm": 85, "resistivity_by_axis_300K_microohm_cm": {"a": 61, "c": 440}, "resistivity_rise_300K_percent_per_K": 0.36, "resistivity_77K_microohm_cm": 16, "resistivity_of_8nm_wire_along_best_of_three_axes_300K_microohm_cm": 82, "current_weighted_mean_free_path_300K_nm": 4.8, "drude_lifetime_300K_fs": 12, "electronic_thermal_conductivity_by_wiedemann_franz_300K_W_per_m_K": 8.6, "plasma_energy_eV": 2.2, "plasma_energy_by_axis_eV": {"a": 2.6, "c": 1.0}, "root_mean_square_fermi_speed_1e6_m_per_s": 0.32, "states_of_both_spins_at_fermi_level_per_eV_per_atom": 0.52, "electron_phonon_coupling_lambda": 0.39, "transport_electron_phonon_coupling": 0.39, "phonon_energy_below_which_half_of_the_transport_coupling_lies_meV": 12, "phonon_energy_below_which_half_of_the_resistivity_at_77K_lies_meV": 11}, "ground_state": {"method": "r²SCAN", "program": "dft", "energy_above_hull_meV_per_atom": 28, "magnetic_order": "none"}, "notes_on_the_results": {"notes": ["The density of states is averaged over much less than 0.1 eV, and a mean over that range differs from it.", "In μΩ cm, the resistivity is 1207 times the transport coupling, λ_tr, over the square of the plasma energy in eV, times 0.97 for how fully 300 K excites the phonons, and times 0.91 for the rest: the current favours the states that scatter least, and the bands change within kT of the Fermi level. The rise with temperature and the value at 77 K are by Ziman's formula, which at 77 K lay 10 to 80% above the full Boltzmann equation in our tests.", "The wire is a square one along a, the best of three directions at right angles, whose walls scatter every electron diffusely. Wires in other directions may differ: in our two tests on cubic metals, they gave up to 7% more in NiAl, and about twice as much in ReO₃.", "The mean free path isn't scaled to the converged plasma energy, and its convergence with the mesh for the Fermi surface wasn't checked. With an eighth of the points on the mesh for the Fermi surface, the resistivity comes out within 1%, and the wire's differs by under 1%. The full mesh's density of states is within 3% of the converged one. The phonons' own mesh wasn't refined. The phonons were calculated directly at none of the wavevectors that would double the primitive cell, so an instability there could be missed."]}, "run_times": {"this_property": ["r²SCAN single point, 2 runs (11 atoms): 11 s (49 k-points) and 35 s (288 k-points) on 4 vCPUs (Intel Xeon).", "r²SCAN relaxation (11 atoms, 128 k-points, 2 steps): 9 s on 16 vCPUs (Intel Xeon).", "r²SCAN DFPT electron–phonon coupling with its ground state, Boltzmann resistivity and Eliashberg equations (11 atoms, 72 k-points, 9-point q-mesh, 1,944-point fine k- and q-mesh): 31 min on 60 vCPUs (Intel Xeon).", "Together these used 31 vCPU-hours."]}}